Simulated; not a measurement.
{"formula": "Gd3Mg3PtGe2", "space_group": "P-62m", "property": "relaxed structure and formation energy", "method": {"name": "r²SCAN", "program": "dft", "known_error": "On alloys and other crystals with few anions or none in our tests, it missed measured formation enthalpies by 0.05 eV per atom and volumes by 1.5% on average. Its competing phases and elements may have used any of our builds. Put on one zero, their energies agreed within 0.13 meV per atom in nine of ten, but about one magnetic run in fifty ended in another state."}, "notes": ["A learned potential took the relaxation's first steps, and DFT finished it. No distortion of lower symmetry was looked for, except any that an order of spins or orbitals brings, so the crystal may be unstable against one.", "The values with spin–orbit coupling rest on a further run, with no atom moved and the spins started along c. All the others leave it out.", "The hull is built from a list of measured and predicted phases of these elements, in the same method. Most of those were relaxed by a learned potential and then loosely by DFT, which in a few left the potential's cell as it was.", "In our tests the cohesive energies of 22 transition metals missed by 0.4 eV per atom on average, and a compound carries its elements' errors in proportion.", "The states at the Fermi level are averaged over about 0.1 eV.", "Our list of phases has no other structure of this formula, so none was compared.", "r²SCAN can choose the wrong magnetic order in a metal."], "caution": "Some of these results are doubtful; see the notes after them.", "values": {"formation_energy_eV_per_atom": -0.868, "energy_above_hull_meV_per_atom": 0, "cohesive_energy_eV_per_atom": 4.27, "band_gap_eV": 0.0, "states_at_fermi_level_per_eV_per_atom": 0.42, "unenhanced_sommerfeld_coefficient_mJ_per_K2_per_mol_of_atoms": 1.0, "density_g_per_cm3": 7.41, "volume_Å3_per_atom": 22.05, "magnetic_order": "antiferromagnetic", "kind_of_order_is_decided_in_this_method": true, "net_moment_μB_per_formula_unit": 0.0, "formation_energy_with_spin_orbit_eV_per_atom": -0.865, "band_gap_with_spin_orbit_eV": 0.0, "states_at_fermi_level_with_spin_orbit_per_eV_per_atom": 0.41, "dimensions_of_bonding": 3, "is_polar": false, "nearest_neighbours_Å": {"Mg–Pt": 2.77, "Mg–Ge": 2.84, "Gd–Pt": 3.01}, "neighbours": {"Gd": "1 Pt at 3.01 Å, 4 Ge at 3.08 Å, 6 Mg (2 at 3.33 and 4 at 3.39 Å) and 4 Gd at 3.81 Å", "Mg": "2 Pt at 2.77 Å, 2 Ge at 2.84 Å, 2 Mg at 3.02 Å and 6 Gd (2 at 3.33 and 4 at 3.39 Å)", "Pt": "6 Mg at 2.77 Å and 3 Gd at 3.01 Å", "Ge": "3 Mg at 2.84 Å and 6 Gd at 3.08 Å"}, "lowest_mixture_of_other_formulas": [{"formula": "GdMgGe", "space_group": "I4/mmm", "share_of_atoms": 0.667, "formation_energy_eV_per_atom": -0.72, "structure_is_by_analogy": true}, {"formula": "GdMgPt", "space_group": "P-62m", "share_of_atoms": 0.333, "formation_energy_eV_per_atom": -0.966, "structure_is_from": "the Materials Project"}], "energy_above_that_mixture_meV_per_atom": -66}, "structure": {"cell": {"a": 7.301, "c": 4.299}, "sites": [["Gd", "3f", 0.4127, 0, 0], ["Mg", "3g", 0.7615, 0, 0.5], ["Pt", "1a", 0, 0, 0], ["Ge", "2d", "1/3", "2/3", 0.5]], "relaxed_in": "r²SCAN", "before_relaxation": {"source": "a guess, made by putting other elements into another crystal's structure, and relaxing or resizing it with learned potentials", "space_group": "P-62m", "cell": {"a": 7.285, "c": 4.29}, "sites": [["Gd", "3f", 0.4131, 0, 0], ["Mg", "3g", 0.7618, 0, 0.5], ["Pt", "1a", 0, 0, 0], ["Ge", "2d", "1/3", "2/3", 0.5]]}}, "notes_on_the_results": {"notes": ["The formation energy is relative to ferromagnetic hcp Gd, hcp Mg, fcc Pt and diamond Ge.", "The relaxed crystal is itself among the listed phases, one built by analogy with a form of Gd₃PtAl₃Ge₂.", "In its magnetic order, a distortion shifts atoms by up to 0.01 Å, which is averaged out in the structure that is given."]}, "run_times": {"relaxation_and_ground_state": ["The learned potential PET-OMat, first guess at the structure, which DFT may not use (9 atoms): 8 s on 4 vCPUs (AMD EPYC).", "r²SCAN single point, 7 runs (spin-polarised): from 11 s (9 atoms, 200 k-points, light settings) to 28 s (9 atoms, 576 k-points) on 4 vCPUs (AMD EPYC), summing to 2.1 min.", "r²SCAN single point, 8 runs (18 atoms, spin-polarised): from 17 s (144 k-points, light settings) to 63 s (288 k-points) on 16 vCPUs, summing to 4.6 min.", "r²SCAN relaxation, 2 runs (spin-polarised, 4 steps): 8 s (9 atoms, 225 k-points) and 70 s (18 atoms, 288 k-points) on 16 vCPUs (AMD EPYC).", "r²SCAN single point with band energies (18 atoms, 288 k-points, bands at 178 k-points, spin-polarised): 3.4 min on 16 vCPUs (Intel Xeon).", "r²SCAN single point with density of states (18 atoms, 48 k-points, 384-point k-mesh for the density of states, spin-polarised): 30 s on 16 vCPUs (AMD EPYC).", "r²SCAN+SOC single point with density of states (18 atoms, 48 k-points, 384-point k-mesh for the density of states): 81 s on 16 vCPUs (AMD EPYC).", "Together these used 3.1 vCPU-hours."]}}